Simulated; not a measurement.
{"formula": "Sm2Ti2O5S2", "space_group": "I4/mmm", "property": "point defect", "of": {"defect": "N on O's site", "site": ["O", "8g", 0, 0.5, 0.0972]}, "method": {"name": "HSE06 supercell at one k-point, with the atoms held where r²SCAN left them after a search in PBEsol, and corrected for its size", "program": "VASP 6.6.1, with our DFT code for the band gap and the permittivities, and pydefect 0.10.1 for the correction"}, "notes": ["Charges from +1 to −1 were calculated, in a supercell of 99 atoms whose images lie 11.4 Å apart. There, at one mean-value k-point, away from Γ, VASP relaxed eleven defect structures with PBEsol, and then, with r²SCAN, the best at each charge that the defect held. A relaxation stops, often at its first step in the second functional, once it is predicted to gain under 4 meV more in the first or 8 meV in the second, and that gain is counted. One that runs out of steps may have up to 50 meV left. The size correction (after Kumagai and Oba) uses a static permittivity of 24 to 59 by axis. Of two sites it is on the one that is lowest at a charge of −1, by 0.03 eV in PBEsol. Its other charges were started only there, and on another site its levels may differ.", "Only the nearest neighbours are listed, so longer bonds may be left out.", "A shallow level's depth isn't the hybrid's own, since the model takes its mass and permittivity from the study in r²SCAN.", "The remaining notes are on the crystal's structure and ground state.", "Sm is calculated as trivalent, with its 4f electrons held in the core, so their moment and levels are left out. Its PAW file is pslibrary's, regenerated with an added f projector that was set by agreement with VASP.", "Sm's empty 4f level may really lie below the conduction band, and narrow the gap.", "The gap in r²SCAN is typically 20 to 30% too narrow, by our tests."], "caution": "Some of these results are doubtful; see the notes after them.", "structure": {"cell": {"a": 3.816, "c": 23.136}, "sites": [["Sm", "4e", 0, 0, 0.3344], ["Ti", "4e", 0, 0, 0.0776], ["O", "2a", 0, 0, 0], ["O", "8g", 0, 0.5, 0.0972], ["S", "4e", 0, 0, 0.2038]], "relaxed_in": "r²SCAN", "starting_structure": "a measured one from the Crystallography Open Database"}, "values": {"host_band_gap_eV": 1.98, "stable_charges": [0, -1], "transition_levels": [{"charges": "0/-1", "above_valence_band_eV": 0.0, "below_conduction_band_eV": 1.98, "kind": "shallow acceptor"}]}, "ground_state": {"method": "r²SCAN", "program": "our DFT code", "energy_above_hull_meV_per_atom": 0, "magnetic_order_without_4f_moments": "none"}, "notes_on_the_results": {"notes": ["VASP then ran HSE06 on two of the defect's structures and on the perfect cell, with the atoms held. Those are the states that were stable in r²SCAN or might become so, and the hybrid hasn't tested any other charge. The valence-band top is the perfect cell's highest level, moved by r²SCAN's step from its k-point to the true top, and the gap of 2.0 eV is HSE06's by our DFT code. The 4f electrons of Sm are held in the core, so any band edge, level or trapping that they would bring is left out.", "As the Fermi level rises through the gap, the defect's charge goes from 0 to −1. (0/−1) is shallow: no deeper state of its hole was found, and a hydrogen-like model with a calculated band mass of 0.77 free-electron masses binds it by under 0.01 eV. No positive state was found to be stable in the gap.", "Counting from the valence-band top, the study from r²SCAN's energies, in the same gap, has (0/−1) shallow, under 0.01 eV from the valence-band top by a hydrogen-like model.", "At a charge of −1, it has 2 Ti at 1.88 Å and 2 Sm at 2.48 Å, where O had 2 Ti at 1.96 Å and 2 Sm at 2.48 Å.", "In HSE06 some of the charge is in a band at a charge of 0, so that state is left out.", "These further numbers aren't settled. A state at a charge of 0 isn't counted, since some of the charge is in a band. If it is counted, then by HSE06's own states, at 0 and −1, (0/−1) lies 0.08 eV above the valence-band top. The energy of so spread a hole depends on the cell. At its one k-point, the perfect crystal's highest filled level lies 0.14 eV below the valence-band top, and the hole gains up to 0.09 eV by exchange with itself."], "on_the_method": {"known_error": "Only two deep acceptors' levels were checked, which were 0.06 and 0.13 eV deeper than measured."}}, "run_times": {"this_property": ["Our DFT code, r²SCAN single point (11 atoms, 49 k-points): 6 s on 4 vCPUs (AMD EPYC).", "Our DFT code, HSE06 single point with band energies (11 atoms, 147 k-points, bands at 1 k-point): 1.9 min on 16 vCPUs (AMD EPYC).", "Our DFT code, r²SCAN single point with band energies (11 atoms, 144 k-points, bands at 4 k-points): 11 s on 4 vCPUs (AMD EPYC).", "Our DFT code, r²SCAN DFPT Γ-point phonons, permittivity and Born charges with their ground state (11 atoms, 128 k-points, 512-point k-mesh for the field's response in a reduced basis, 1,536-point k-mesh for the sum of the electric susceptibility): 7.8 min on 16 vCPUs (AMD EPYC).", "pydefect, finite-size charge corrections, 15 runs: 2 s each on 4 vCPUs (Intel Xeon), summing to 30 s.", "Its runs, timed or not, include those on the perfect crystal, and the semilocal search for the defect's structures."]}}